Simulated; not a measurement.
{"formula": "BeCl2", "space_group": "Ibam", "property": "point defect", "of": {"defect": "Cl vacancy"}, "method": {"name": "r²SCAN+rVV10 supercell at one k-point, searched from several starting structures in PBEsol, corrected for its size, and set against HSE06's band edges", "program": "VASP 6.6.1, with our DFT code for the band edges and the permittivity, and pydefect 0.10.1 for the correction", "known_error": "Seven anion vacancies' levels were 0.6 eV from measured ones on average; formation energies were 0.5 eV off for Schottky and Frenkel pairs, nearly all in halides, and a like calculation of neutral oxygen vacancies was 0.8 eV off."}, "notes": ["Charges from +1 to −1 were calculated, in a supercell of 48 atoms whose images lie 10.4 Å apart. There, at one mean-value k-point, away from Γ, VASP relaxed seven defect structures with PBEsol, and then, with r²SCAN+rVV10, the best at each charge that the defect held. A relaxation stops, often at its first step in the second functional, once it is predicted to gain under 4 meV more in the first or 8 meV in the second, and that gain is counted. One that runs out of steps may have up to 50 meV left. The size correction (after Kumagai and Oba) uses a static permittivity of 3.0 to 4.8 by axis.", "The remaining notes are on the crystal's structure and ground state.", "A real form can lie above another if it is made at high pressure or temperature. DFT can also misrank two forms, as r²SCAN puts rutile above anatase, and hcp Co above bcc.", "The gap of a halide in r²SCAN+rVV10 is typically 25 to 35% too narrow, by our tests."], "caution": "Some of these results are doubtful; see the notes after them.", "values": {"host_band_gap_eV": 7.85, "stable_charges": [1, 0, -1], "transition_levels": [{"charges": "+1/0", "above_valence_band_eV": 4.06, "below_conduction_band_eV": 3.79}, {"charges": "0/-1", "above_valence_band_eV": 5.86, "below_conduction_band_eV": 1.99}], "formation_energy_with_fermi_level_at_valence_band_top_eV": {"+1": -1.97, "0": 2.09, "-1": 7.95}, "formation_energy_with_fermi_level_in_mid_gap_eV": 1.96, "growth_for_these_energies": {"favours_the_defect": "most", "chemical_potentials_from_elements_at_0_K_eV": {"Cl": -2.54}, "in_equilibrium_with": ["elemental Be"]}, "opposite_growth": {"chemical_potentials_from_elements_at_0_K_eV": {"Cl": -1.2}, "in_equilibrium_with": ["Cl₂ gas at 1000 K and 1 bar"], "adds_to_formation_energy_eV": 1.34}, "unpaired_electrons": {"+1": 0, "0": 1, "-1": 0}, "capture_of_a_carrier": {"charge_before": 0, "captures": "hole", "zero_phonon_line_eV": 4.06, "relaxation_energy_eV": 1.88, "mean_phonon_energy_meV": 61, "huang_rhys_factor": 31.0, "classical_barrier_to_nonradiative_capture_eV": 0.63, "emission_peak_if_radiative_eV": 2.17, "emission_width_at_300_K_eV": 0.88}}, "structure": {"cell": {"a": 5.155, "b": 9.693, "c": 5.204}, "sites": [["Be", "4a", 0, 0, 0.25], ["Cl", "8j", 0.2129, 0.1135, 0]], "relaxed_in": "r²SCAN+rVV10", "starting_structure": "a measured one from the Crystallography Open Database"}, "ground_state": {"method": "r²SCAN+rVV10", "program": "our DFT code", "energy_above_hull_meV_per_atom": 16, "magnetic_order": "none"}, "notes_on_the_results": {"notes": ["Aligned by the mean electrostatic potential, HSE06's valence-band top lies 0.63 eV below r²SCAN+rVV10's, and its conduction-band bottom 0.21 eV above r²SCAN+rVV10's, whose gap is 7.01 eV with the supercell's settings. Unless it is said below, a deep level stays put while those edges move, so its depth changes by that edge's shift.", "At a charge of +1, its 2 nearest Be (at first 2.03 Å away) move about 0.6 Å outwards. At a charge of 0, with one unpaired electron and 88% of the atoms' spin on two Be and one Cl, its 2 nearest Be (at first 2.03 Å away) move about 0.05 Å outwards. At a charge of −1, its 2 nearest Be (at first 2.03 Å away) move about 0.25 Å inwards.", "At a charge of 0 the defect can capture a hole from the valence-band top, which frees 4.06 eV. The atoms then move, by 3.1 amu^½ Å in mass-weighted distance, and give 1.88 eV to phonons, so the emission peaks at 2.17 eV. Of that relaxation, 0.21 eV is the correction for the cell's size, mostly for the ions' polarisation beyond it. The motion and its forces are only those within the cell. By the forces that set off that motion, the phonons' mean energy is 61 meV, and so the Huang–Rhys factor is 31. That makes the band 0.80 eV wide at half its height in the cold, and 0.88 eV at 300 K. The two states' parabolas cross 0.63 eV up, which is the classical barrier to capture without light. Any error in HSE06's gap passes into these energies. Stiff modes rule the phonons' mean energy, so the Huang–Rhys factor is a lower bound. The hole is taken from its band's edge, though by this method it first traps itself in this crystal, by 0.55 eV, which would lower the zero-phonon line by as much. In our tests in GaN, this method's emission peaks were 0.15 to 0.9 eV too low.", "Cl₂ is taken as no richer than at 1000 K and 1 bar, and all else is at 0 K. With the Fermi level less than 1.97 eV above the valence-band top its energy is below zero, so it would form until it had pushed the Fermi level back.", "HSE06 often makes so wide a gap too narrow, by a few tenths of an eV or, in the widest, by over 2 eV, so levels may lie further from one edge or both than is given, and one just inside the true gap may be missed. The edges' error also passes into the formation energies of charged states, and of those with a shallow or localised carrier.", "The remaining notes are on the crystal's structure and ground state.", "The crystal lies 16 meV per atom above another structure of this formula, a measured one (COD 1526854) in space group I4_1/acd."]}, "run_times": {"this_property": ["Our DFT code, r²SCAN single point, 2 runs (6 atoms): 5 s (75 k-points) and 6 s (300 k-points) on 4 vCPUs (AMD EPYC).", "Our DFT code, r²SCAN single point with band energies, 2 runs (6 atoms, 75 k-points): 5 s (bands at 11 k-points) and 6 s (bands at 96 k-points) on 4 vCPUs (AMD EPYC).", "Our DFT code, HSE06 single point with band energies (6 atoms, 48 k-points, bands at 2 k-points): 14 s on 16 vCPUs (Intel Xeon).", "Our DFT code, r²SCAN single point with band energies (6 atoms, 128 k-points, bands at 4 k-points): 6 s on 4 vCPUs (Intel Xeon).", "Our DFT code, r²SCAN DFPT Γ-point phonons, permittivity and Born charges with their ground state (6 atoms, 75 k-points, further k-points of its own for the field's response): 11 s on 4 vCPUs (AMD EPYC).", "pydefect, finite-size charge corrections, 8 runs: 2 to 3 s each on 4 vCPUs, summing to 18 s.", "Its runs, timed or not, include those on the perfect crystal, and any on an element, but not those behind its hull of competing phases."]}}